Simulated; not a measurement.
{"formula": "WPdAu", "space_group": "P4/nmm", "property": "relaxed structure and formation energy", "method": {"name": "r²SCAN", "program": "dft", "known_error": "On alloys and other crystals with few anions or none in our tests, it missed measured formation enthalpies by 0.05 eV per atom and volumes by 1.5% on average. Its competing phases and elements may have used any of our builds. Put on one zero, their energies agreed within 0.13 meV per atom in nine of ten, but about one magnetic run in fifty ended in another state."}, "notes": ["A learned potential took the relaxation's first steps, and DFT finished it. No distortion of lower symmetry was looked for, except any that an order of spins or orbitals brings, so the crystal may be unstable against one.", "The values with spin–orbit coupling rest on a further run, with no atom moved. All the others leave it out.", "The hull is built from a list of measured and predicted phases of these elements, in the same method. Most of those were relaxed by a learned potential and then loosely by DFT, which in a few left the potential's cell as it was.", "In our tests the cohesive energies of 22 transition metals missed by 0.4 eV per atom on average, and a compound carries its elements' errors in proportion.", "The states at the Fermi level are averaged over about 0.1 eV.", "The formation energy is relative to bcc W, fcc Pd (ferromagnetic in r²SCAN, unlike the real metal; the moments lower that metal by about 10 meV per Pd atom) and fcc Au.", "Our list of phases has no other structure of this formula, so none was compared."], "structure": {"origin_choice": 2, "cell": {"a": 2.763, "c": 12.585}, "sites": [["W", "2c", 0.25, 0.25, 0.0863], ["Pd", "2c", 0.25, 0.25, 0.763], ["Au", "2c", 0.25, 0.25, 0.4089]], "relaxed_in": "r²SCAN", "before_relaxation": {"source": "a calculated one from the Alexandria database", "space_group": "P4/nmm", "origin_choice": 2, "cell": {"a": 2.805, "c": 12.509}, "sites": [["W", "2c", 0.25, 0.25, 0.0864], ["Pd", "2c", 0.25, 0.25, 0.7627], ["Au", "2c", 0.25, 0.25, 0.4099]]}}, "values": {"formation_energy_eV_per_atom": -0.014, "energy_above_hull_meV_per_atom": 60, "cohesive_energy_eV_per_atom": 5.18, "band_gap_eV": 0.0, "states_at_fermi_level_per_eV_per_atom": 0.42, "unenhanced_sommerfeld_coefficient_mJ_per_K2_per_mol_of_atoms": 0.99, "density_g_per_cm3": 16.84, "volume_Å3_per_atom": 16.02, "magnetic_order": "none", "formation_energy_with_spin_orbit_eV_per_atom": -0.011, "band_gap_with_spin_orbit_eV": 0.0, "states_at_fermi_level_with_spin_orbit_per_eV_per_atom": 0.43, "dimensions_of_bonding": 3, "is_polar": false, "nearest_neighbours_Å": {"W–Pd": 2.72, "Au–Au": 2.76}, "neighbours": {"W": "4 Pd at 2.72 Å and 8 W (4 at 2.76 and 4 at 2.92 Å) [cuboctahedron]", "Pd": "4 W at 2.72 Å, 4 Pd at 2.76 Å and 4 Au at 2.92 Å [cuboctahedron]", "Au": "8 Au (4 at 2.76 and 4 at 3.01 Å) and 4 Pd at 2.92 Å [cuboctahedron]"}, "lowest_mixture_of_other_formulas": [{"formula": "PdAu", "space_group": "I4_1/amd", "share_of_atoms": 0.667, "formation_energy_eV_per_atom": -0.111, "structure_is_from": "our own calculations"}, {"formula": "W", "share_of_atoms": 0.333}], "energy_above_that_mixture_meV_per_atom": 60}, "notes_on_the_results": {"notes": ["No lower state came from starting with parallel spins."]}, "run_times": {"relaxation_and_ground_state": ["The learned potential PET-MAD, first guess at the structure, which DFT may not use (6 atoms): 10 s on 4 vCPUs (Intel Xeon).", "r²SCAN single point, 5 runs (6 atoms): from 9 s (324 k-points, light settings) to 16 s (900 k-points) on 4 vCPUs (AMD EPYC), summing to 60 s.", "r²SCAN relaxation (6 atoms, 392 k-points, 6 steps): 17 s on 4 vCPUs (AMD EPYC).", "r²SCAN relaxation (6 atoms, 900 k-points, 5 steps): 9 s on 16 vCPUs (AMD EPYC).", "r²SCAN single point with band energies (6 atoms, 484 k-points, bands at 238 k-points): 20 s on 4 vCPUs (AMD EPYC).", "r²SCAN single point with density of states (6 atoms, 363 k-points, 2,904-point k-mesh for the density of states): 20 s on 4 vCPUs (AMD EPYC).", "r²SCAN+SOC single point with density of states (6 atoms, 363 k-points, 2,904-point k-mesh for the density of states): 20 s on 16 vCPUs (AMD EPYC).", "Together these used 16 vCPU-minutes."]}}